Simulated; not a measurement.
{"material": "Immm Nb₃B₄(001) on Pnma Ni₂Ge(100)", "family": "joints between two conductors", "design": {"substrate": "Ni2Ge", "film": "Nb3B4", "fit": 1}, "method": "One abrupt interface between two stoichiometric slabs in vacuum, at 0 K, with the film strained to the substrate. Indices are on the axes of each space group's standard setting. Each crystal was relaxed beforehand in r²SCAN+rVV10 in VASP. The learned potential PET-MAD ranked its faces and endings, and with D3 chose the arrangement, and but for magnetic metals and some other magnets set the film's thinning and inner displacements and each slab's far face, which DFT holds as they are. r²SCAN+rVV10 in our DFT code (PAW, 480 eV, dipole correction) relaxed up to 6 Å on each side of the interface, and the same atoms of each slab alone, for up to three pairs of endings. The values are those of the pair with the highest work of separation less the cost of its two cuts, which is the potential's less what the bare slabs gain in DFT.", "check_against_measurements": {"summary": "The works were compared with published values for 30 pairs. The 6 pairs of solid elements, whose values rest on estimated surface energies, were 0.27 J/m² off (root mean square), but the 24 of a metal on a carbide, nitride or boride, mostly measured as liquid drops and then raised by 28% (the median by which the solid metals' calculated surface energies exceed their liquids' measured surface tensions), were 1.3 J/m² too high on average, and their differences hardly beat predicting none (1.15 against 1.26 J/m²). The work functions of 41 faces, nearly all of elements, were 0.31 eV off, and 0.11 eV too low on average. Works between other compounds, and the distance, are unchecked. About a fifth of the library was added after this comparison: most of its magnets, ordered alloys and semimetals, every crystal of over 24 atoms, and those with Pr, Nd or a noble gas.", "properties": {"work of separation": {"bar": "missed, with an error in a change of 1.18 J/m², against a bar of 0.45 and 1.44 for predicting no change", "least_change_taken_as_resolved": "1.45 J/m²"}, "contact potential": {"bar": "missed, with an error in a change of 0.41 eV, against a bar of 0.30 and 0.82 for predicting no change", "least_change_taken_as_resolved": "0.45 eV"}}}, "warnings": ["Nothing tests how far the two crystals would react in time, or whether this interface could be grown. Other faces, endings or oxygen contents can give very different values."], "substrate": {"formula": "Ni2Ge", "space_group": "Pnma", "lattice_lengths_A": [5.055, 3.787, 7.165], "face": "(100)", "cells_in_the_ending": 1, "outer_planes_before_relaxing": "Ni, NiGe at 0.7 Å, NiGe at 1.3 Å, Ni at 2.1 Å", "on_the_relaxed_bare_face": "each element's outermost atom lies at a depth of 0.0 Å for Ni and 0.4 Å for Ge", "bare_work_function_eV": 4.84}, "film": {"formula": "Nb3B4", "space_group": "Immm", "lattice_lengths_A": [3.141, 3.298, 14.069], "face": "(001)", "cells_in_the_ending": 1, "outer_planes_before_relaxing": "Nb, B at 0.7 Å, B at 1.7 Å, Nb at 2.6 Å", "on_the_relaxed_bare_face": "each element's outermost atom lies at a depth of 0.0 Å for Nb and 0.7 Å for B", "note": "The lattice lengths are the unstrained crystal's, and the bare levels the strained film's.", "bare_work_function_eV": 3.9}, "fit": "5 cells of Nb₃B₄(001) on 2 of Ni₂Ge(100), with [2-10] along [001], in 54.3 Å² and 130 atoms; the film is strained by +4.8% and +0.0% in the plane and −0.9% along its normal", "values": {"work_of_separation_J_per_m2": 3.93, "shortest_distance_across_A": 2.14, "contact_potential_eV": -0.94}, "standard_errors": {}, "definitions": {"work_of_separation_J_per_m2": "The energy to part the interface into two relaxed slabs, with the film still strained.", "shortest_distance_across_A": "The shortest distance between an atom of the substrate and one of the film.", "contact_potential_eV": "The film's work function less the substrate's, on the bare faces that join."}, "search": ["the learned potential PET-MAD, with D3's dispersion, relaxed 32 placings, and has a work of separation of 4.12 J/m² for this one", "Ni₂Ge ends, before relaxing and in one cell of its face, in Ni, NiGe at 0.7 Å, NiGe at 1.3 Å, Ni at 2.1 Å", "Nb₃B₄ ends, before relaxing and in one cell of its face, in Nb, B at 0.7 Å, B at 1.7 Å, Nb at 2.6 Å"], "other_endings": [], "bonding": "shortest distance across 2.14 Å (B–Ni, the film's atom first); contacts within 1.17 times their covalent radii and 0.7 Å of both atoms' shortest: B–Ni 5.5 per nm² at 2.14–2.25 Å, Nb–Ni 20.3 per nm² at 2.48–3.05 Å, Nb–Ge 11.1 per nm² at 2.55–3.26 Å", "structure": {"cell_A": [[0.0, 7.165, 0.0], [-7.573, 0.0, 0.0], [0.0, 0.0, 40.32]], "symbols": "Ni Ni Ge Ge Ni Ni Ni Ni Ge Ge Ni Ni Ni Ni Ge Ge Ni Ni Ni Ni Ge Ge Ni Ni Ni Ni Ge Ge Ni Ni Ni Ni Ge Ge Ni Ni Ni Ni Ge Ge Ni Ni Ni Ni Ge Ge Ni Ni Ni Ni Ge Ge Ni Ni Ni Ni Ge Ge Ni Ni Nb B B Nb B B Nb Nb B B Nb B B Nb Nb B B Nb B B Nb Nb B B Nb B B Nb Nb B B Nb B B Nb Nb B B Nb B B Nb Nb B B Nb B B Nb Nb B B Nb B B Nb Nb B B Nb B B Nb Nb B B Nb B B Nb", "substrate_atoms": 60, "positions_from_the_learned_potential_A": [[-2.84, 4.96, 7.46], [-2.84, 0.34, 8.14], [-2.84, 2.66, 7.93], [-0.94, 6.24, 7.92], [-0.94, 3.95, 8.67], [-0.94, 1.53, 9.25], [-2.84, 5.56, 9.8], [-2.84, 3.07, 10.33], [-2.84, 0.72, 10.5], [-0.94, 4.36, 10.94], [-0.94, 6.69, 11.16], [-0.95, 2.03, 11.79], [-2.84, 5.1, 12.26], [-2.84, 0.43, 12.87], [-2.84, 2.77, 13.07], [-0.95, 6.35, 13.47], [-0.95, 4.01, 13.66], [-0.95, 1.5, 14.33], [-2.86, 5.63, 14.7], [-2.83, 3.12, 15.44], [-2.88, 0.76, 15.61], [-0.91, 4.35, 15.99], [-0.95, 6.71, 16.11], [-0.92, 2.05, 16.89], [-2.78, 5.24, 17.11], [-3.03, 0.49, 17.92], [-2.62, 2.93, 18.21], [-1.08, 6.22, 18.39], [-0.51, 3.97, 19.43], [-1.36, 1.19, 19.5], [-6.63, 4.96, 7.46], [-6.62, 0.34, 8.14], [-6.62, 2.66, 7.93], [-4.73, 6.24, 7.92], [-4.73, 3.95, 8.67], [-4.73, 1.53, 9.25], [-6.62, 5.56, 9.8], [-6.63, 3.07, 10.33], [-6.62, 0.72, 10.5], [-4.73, 4.36, 10.94], [-4.73, 6.69, 11.16], [-4.73, 2.03, 11.79], [-6.63, 5.1, 12.26], [-6.63, 0.43, 12.87], [-6.63, 2.77, 13.07], [-4.73, 6.35, 13.47], [-4.73, 4.01, 13.66], [-4.75, 1.5, 14.31], [-6.6, 5.63, 14.77], [-6.63, 3.11, 15.4], [-6.62, 0.8, 15.69], [-4.76, 4.39, 15.95], [-4.78, 6.7, 16.31], [-4.74, 2.05, 16.82], [-6.7, 5.14, 17.37], [-6.78, 0.5, 18.06], [-6.51, 2.83, 18.26], [-4.88, 6.45, 18.69], [-4.57, 4.18, 18.28], [-4.57, 2.11, 19.47], [-6.14, 6.73, 32.86], [-0.84, 6.02, 32.18], [-0.08, 0.28, 31.24], [-6.9, 5.3, 30.37], [-1.6, 4.58, 29.46], [-5.39, 4.58, 28.51], [-0.08, 3.87, 27.8], [-0.84, 6.02, 25.98], [-6.14, 6.73, 25.26], [-6.9, 5.29, 24.31], [-4.63, 6.01, 23.42], [-6.88, 5.29, 22.5], [-0.09, 3.87, 21.56], [-5.39, 4.58, 20.77], [-1.6, 1.0, 32.86], [-3.87, 0.28, 32.18], [-3.11, 1.72, 31.24], [-2.36, 6.73, 30.37], [-4.63, 6.02, 29.46], [-0.84, 6.02, 28.51], [-3.11, 5.3, 27.8], [-3.87, 0.29, 25.98], [-1.6, 1.01, 25.27], [-2.35, 6.74, 24.32], [-0.08, 0.29, 23.42], [-2.34, 6.74, 22.56], [-3.12, 5.29, 21.66], [-0.84, 6.06, 20.93], [-4.63, 2.43, 32.86], [-6.9, 1.72, 32.18], [-6.14, 3.15, 31.24], [-5.38, 1.0, 30.37], [-0.08, 0.28, 29.46], [-3.87, 0.28, 28.51], [-6.14, 6.73, 27.8], [-6.9, 1.72, 25.98], [-4.63, 2.43, 25.26], [-5.38, 1.0, 24.31], [-3.12, 1.72, 23.41], [-5.38, 0.98, 22.52], [-6.13, 6.73, 21.64], [-3.82, 0.24, 20.9], [-0.08, 3.87, 32.86], [-2.36, 3.15, 32.18], [-1.6, 4.58, 31.24], [-0.84, 2.43, 30.37], [-3.11, 1.72, 29.46], [-6.9, 1.72, 28.51], [-1.6, 1.0, 27.8], [-2.35, 3.15, 25.98], [-0.08, 3.87, 25.26], [-0.84, 2.44, 24.31], [-6.14, 3.15, 23.4], [-0.83, 2.45, 22.51], [-1.58, 1.04, 21.6], [-6.87, 1.71, 20.84], [-3.11, 5.3, 32.86], [-5.38, 4.58, 32.18], [-4.63, 6.02, 31.24], [-3.87, 3.87, 30.37], [-6.14, 3.15, 29.46], [-2.36, 3.15, 28.51], [-4.63, 2.44, 27.8], [-5.38, 4.58, 25.98], [-3.11, 5.3, 25.27], [-3.88, 3.86, 24.31], [-1.59, 4.58, 23.41], [-3.91, 3.87, 22.52], [-4.64, 2.41, 21.57], [-2.41, 3.18, 20.89]], "relaxed_positions_A": [[-2.84, 4.96, 7.46], [-2.84, 0.34, 8.14], [-2.84, 2.66, 7.93], [-0.94, 6.24, 7.92], [-0.94, 3.95, 8.67], [-0.94, 1.53, 9.25], [-2.84, 5.56, 9.8], [-2.84, 3.07, 10.33], [-2.84, 0.72, 10.5], [-0.94, 4.36, 10.94], [-0.94, 6.69, 11.16], [-0.95, 2.03, 11.79], [-2.84, 5.1, 12.26], [-2.84, 0.43, 12.87], [-2.84, 2.77, 13.07], [-0.95, 6.35, 13.47], [-0.95, 4.01, 13.66], [-0.96, 1.47, 14.36], [-2.86, 5.69, 14.71], [-2.81, 3.14, 15.43], [-2.87, 0.79, 15.68], [-0.91, 4.39, 15.98], [-0.94, 6.74, 16.19], [-0.89, 2.14, 16.91], [-2.79, 5.21, 17.11], [-3.05, 0.45, 17.98], [-2.65, 2.91, 18.23], [-1.12, 6.19, 18.45], [-0.53, 3.98, 19.39], [-1.33, 1.18, 19.48], [-6.63, 4.96, 7.46], [-6.62, 0.34, 8.14], [-6.62, 2.66, 7.93], [-4.73, 6.24, 7.92], [-4.73, 3.95, 8.67], [-4.73, 1.53, 9.25], [-6.62, 5.56, 9.8], [-6.63, 3.07, 10.33], [-6.62, 0.72, 10.5], [-4.73, 4.36, 10.94], [-4.73, 6.69, 11.16], [-4.73, 2.03, 11.79], [-6.63, 5.1, 12.26], [-6.63, 0.43, 12.87], [-6.63, 2.77, 13.07], [-4.73, 6.35, 13.47], [-4.73, 4.01, 13.66], [-4.74, 1.48, 14.34], [-6.6, 5.68, 14.79], [-6.62, 3.13, 15.39], [-6.62, 0.82, 15.71], [-4.75, 4.39, 15.97], [-4.8, 6.7, 16.35], [-4.72, 2.09, 16.84], [-6.69, 5.15, 17.4], [-6.8, 0.52, 18.08], [-6.49, 2.84, 18.27], [-4.94, 6.49, 18.74], [-4.58, 4.21, 18.34], [-4.58, 2.07, 19.49], [-6.14, 6.71, 32.92], [-0.84, 6.0, 32.24], [-0.08, 0.27, 31.31], [-6.9, 5.28, 30.43], [-1.6, 4.57, 29.52], [-5.38, 4.57, 28.57], [-0.08, 3.85, 27.86], [-0.84, 6.0, 26.04], [-6.14, 6.72, 25.32], [-6.89, 5.28, 24.36], [-4.63, 5.99, 23.47], [-6.88, 5.27, 22.55], [-0.09, 3.85, 21.59], [-5.4, 4.57, 20.82], [-1.6, 0.98, 32.92], [-3.87, 0.27, 32.24], [-3.11, 1.7, 31.31], [-2.35, 6.72, 30.43], [-4.63, 6.0, 29.52], [-0.84, 6.0, 28.57], [-3.11, 5.28, 27.86], [-3.87, 0.27, 26.04], [-1.59, 0.99, 25.33], [-2.35, 6.72, 24.37], [-0.07, 0.28, 23.48], [-2.33, 6.72, 22.6], [-3.1, 5.27, 21.7], [-0.82, 6.04, 20.98], [-4.63, 2.42, 32.92], [-6.9, 1.7, 32.24], [-6.14, 3.13, 31.31], [-5.38, 0.98, 30.43], [-0.08, 0.27, 29.52], [-3.87, 0.27, 28.57], [-6.14, 6.72, 27.86], [-6.9, 1.7, 26.04], [-4.63, 2.42, 25.32], [-5.38, 0.99, 24.36], [-3.12, 1.7, 23.47], [-5.37, 0.96, 22.55], [-6.14, 6.71, 21.68], [-3.8, 0.21, 20.93], [-0.08, 3.85, 32.92], [-2.35, 3.13, 32.24], [-1.6, 4.57, 31.31], [-0.84, 2.42, 30.43], [-3.11, 1.7, 29.52], [-6.9, 1.7, 28.57], [-1.6, 0.99, 27.86], [-2.35, 3.13, 26.04], [-0.07, 3.85, 25.32], [-0.83, 2.42, 24.35], [-6.14, 3.13, 23.46], [-0.83, 2.44, 22.55], [-1.59, 1.03, 21.62], [-6.88, 1.68, 20.87], [-3.11, 5.28, 32.92], [-5.38, 4.57, 32.24], [-4.62, 6.0, 31.31], [-3.87, 3.85, 30.43], [-6.14, 3.13, 29.52], [-2.35, 3.13, 28.57], [-4.62, 2.42, 27.86], [-5.38, 4.57, 26.04], [-3.11, 5.28, 25.33], [-3.87, 3.84, 24.36], [-1.59, 4.56, 23.48], [-3.91, 3.85, 22.55], [-4.62, 2.39, 21.6], [-2.4, 3.17, 20.91]], "largest_force_eV_per_A": 0.019}, "run_times": ["structure search with the learned potential PET-MAD and D3 (130 atoms): 174 s on 16 vCPUs (AMD EPYC).", "r²SCAN+rVV10 relaxation of a slab in our DFT code, 3 runs (60 to 130 atoms): 34 to 184 s each on 16 vCPUs (AMD EPYC, Intel Xeon).", "r²SCAN+rVV10 single point of a slab in our DFT code, 3 runs (60 to 130 atoms): 61 to 404 s each on 16 vCPUs (AMD EPYC)."]}